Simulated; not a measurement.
{"formula": "TaMnCoRu", "space_group": "F-43m", "property": "magnetic ground state among collinear orders", "method": {"name": "r²SCAN", "program": "dft", "known_error": "On metals of V to Ni other than oxides and halides in our tests, it told rightly whether a magnet has a net moment or is an antiferromagnet in 82 of 96, made strong magnets' net moments 14% too large on average, and gave moments to 13 of 22 that have no magnetic order. Its competing phases and elements may have used any of our builds. Put on one zero, their energies agreed within 0.13 meV per atom in nine of ten, but about one magnetic run in fifty ended in another state."}, "notes": ["The moments are spins alone, and a site's is that within a sphere whose radius is about 0.4 of its atom's shortest bond.", "The values with spin–orbit coupling rest on a further run, with no atom moved and the spins started along c. All the others leave it out.", "The polarisation is averaged over about 0.1 eV.", "Moments that are too large can reverse the polarisation's sign, as they do in iron.", "r²SCAN puts the magnetic metals Cr, Fe and Co too low in energy beside many of their compounds, so one that has been made can seem unstable, most of all where that element is among its competing phases.", "In our tests r²SCAN made most magnetic metals' net moments too large, a few by over half. A weak moment can be several times too large, and even a large one may not be real."], "caution": "Some of these results are doubtful; see the notes after them.", "structure": {"cell": {"a": 6.082}, "sites": [["Ta", "4a", 0, 0, 0], ["Mn", "4b", 0.5, 0.5, 0.5], ["Co", "4c", 0.25, 0.25, 0.25], ["Ru", "4d", 0.75, 0.75, 0.75]], "relaxed_in": "r²SCAN", "starting_structure": "a calculated one from the Alexandria database"}, "values": {"magnetic_order": "ferromagnetic", "kind_of_order_is_decided_in_this_method": true, "net_moment_μB_per_formula_unit": 4.98, "magnetisation_T": 1.03, "site_moments_μB": {"Ta": -0.16, "Mn": 3.71, "Co": 1.34, "Ru": 0.36}, "spin_polarisation_at_fermi_level_percent": 46, "with_spin_orbit": {"sizes_of_spin_moments_μB": {"Ta": 0.16, "Mn": 3.71, "Co": 1.34, "Ru": 0.36}, "net_spin_moment_μB_per_formula_unit": 4.99}, "without_it_on_the_same_k_points": {"sizes_of_spin_moments_μB": {"Ta": 0.16, "Mn": 3.71, "Co": 1.34, "Ru": 0.36}, "net_spin_moment_μB_per_formula_unit": 4.99}, "list_of_orders": [{"order": "parallel spins", "energy_meV_per_magnetic_atom": 0}, {"order": "spins opposed in 1/4 of the Co–Mn pairs at 2.63 Å, half of the Co–Co pairs at 4.30 Å and 7/12 of the Co–Mn pairs at 5.04 Å", "energy_meV_per_magnetic_atom": 96}, {"order": "spins opposed in 1/4 of the Co–Mn pairs at 2.63 Å, none of the Co–Co pairs at 4.30 Å and 1/4 of the Co–Mn pairs at 5.04 Å", "energy_meV_per_magnetic_atom": 99}]}, "ground_state": {"method": "r²SCAN", "program": "dft", "energy_above_hull_meV_per_atom": 28}, "notes_on_the_results": {"notes": ["By their coarse meshes of k-points, the list's energies can be several meV off.", "This is the lowest state found from nine collinear starts. The list's distances and energies, per Mn or Co atom, are from rougher runs with fewer k-points, on the structure relaxed from parallel spins. With the two compared states relaxed and with the full k-points, the best other state of short period (spins opposed in 1/4 of the Co–Mn pairs at 2.63 Å, half of Co–Co at 4.30 Å and 3/4 of Co–Mn at 5.04 Å) lies 94 meV per Mn or Co atom higher. An order that turns over less often, as with two layers up and two down, or unevenly, as with one spin in four, lies closer to parallel spins, at +87 meV per Mn or Co atom with the full k-points, but isn't counted as the best other state. The list leaves out further states, from +102 up."]}}